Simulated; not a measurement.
{"formula": "BaPtSn3", "space_group": "I4mm", "property": "surface energy and work function", "of": {"face": "(0 0 1)", "terminations": ["half a plane of Ba, with Sn at 0.95 Å beneath it as cut", "half a plane of Ba, with Pt at 1.70 Å beneath it as cut"]}, "method": {"name": "r²SCAN on a slab", "program": "dft", "known_error": "In our r²SCAN tests, work functions were 0.2 eV too low on average and up to 0.7 (37 faces of 16 crystals), and five elements' mean surface energies within 21% of measurement; compounds' are untested."}, "notes": ["The surface stress is rough: in our test on one face of a metal, it went from 0.8 to 1.9 N/m with the mesh and the thickness.", "The cut leaves half of one plane on each side, and a face that ends in a whole plane can have very different values.", "The cut breaks 24.6 Ba–Sn (3.62 to 3.73 Å), 10.3 Ba–Pt (3.87 to 3.88 Å) and 4.1 Pt–Sn (2.65 Å) bonds per nm², for the two new faces together.", "The slab's two sides differ, so its energy and stress are their means, and any pair of numbers is in the order of the terminations.", "The slab is bare and stoichiometric. A learned potential (PET-OMat) chose its cut and starting positions, from which r²SCAN relaxed it, with its middle held. A reconstruction may have been missed, and no other thickness was tried.", "The values leave out spin–orbit coupling."], "structure": {"cell": {"a": 4.937, "c": 11.144}, "sites": [["Ba", "2a", 0, 0, 0], ["Pt", "2a", 0, 0, 0.3474], ["Sn", "2a", 0, 0, 0.5851], ["Sn", "4b", 0, 0.5, 0.2486]], "relaxed_in": "r²SCAN", "starting_structure": "a calculated one from the Materials Project", "slab": {"atoms": 30, "thickness_A": 16.7, "surface_cell": {"a": 6.98, "b": 6.98, "gamma": 90.0}}}, "values": {"mean_surface_energy_J_per_m2": 0.84, "work_function_eV": [2.69, 1.72], "mean_tensile_surface_stress_averaged_over_directions_N_per_m": -0.1, "outer_atoms_move_out_from_slab_middle_A": [{"Ba": -0.2}, {"Ba": -0.42}]}, "ground_state": {"method": "r²SCAN", "program": "dft", "energy_above_hull_meV_per_atom": 0, "magnetic_order": "none"}, "notes_on_the_results": {"notes": ["Another cut of this face gives 0.83 J/m², as the mean of its two sides."]}, "run_times": {"this_property": ["The learned potential PET-OMat, first guess at the structure, which DFT may not use (5 atoms): 10 s on 4 vCPUs (Intel Xeon).", "The learned potential PET-OMat, screening and relaxations of candidate slabs, 3 runs (at most 112 atoms): from 30 s (1 face) to 2.2 min (12 faces) on 16 vCPUs (AMD EPYC), summing to 3.2 min.", "r²SCAN relaxation in a fixed cell, 5 runs (cell with vacuum): from 16 s (15 atoms, 64 k-points, 4 steps) to 88 s (25 atoms, 36 k-points, 5 steps) on 16 vCPUs (AMD EPYC), summing to 4.5 min.", "r²SCAN single point, 6 runs: from 39 s (10 atoms, 768 k-points) to 93 s (30 atoms, 54 k-points, cell with vacuum) on 16 vCPUs (AMD EPYC), summing to 5.9 min.", "r²SCAN single point, 4 runs: from 32 s (15 atoms, 121 k-points, cell with vacuum) to 2.0 min (5 atoms, 1,584 k-points) on 4 vCPUs (AMD EPYC), summing to 4.9 min.", "Together these used 4.0 vCPU-hours.", "These runs were for 5 cuts of its faces together."]}}